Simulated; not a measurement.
{"formula": "MnZn2", "space_group": "I4_1/amd", "property": "altermagnetism and spin splitting", "method": {"name": "r²SCAN", "program": "The DFT code and BoltzTraP2 26.3.1", "known_error": "Its classing of a given order agreed with a second analysis for all 137 antiferromagnets in our tests, and r²SCAN overstated the largest splitting by 40% in the one metal that we set against photoemission (Yang et al., arXiv:2405.12575)."}, "notes": ["The remaining notes are on the crystal's structure and ground state.", "r²SCAN can give a metal moments that are too large, or that the real one lacks, and can choose the wrong order.", "r²SCAN's large moments on Mn made several metals' volumes over 5% too large in our tests."], "caution": "The crystal's structure or ground state is in some doubt; see the notes after the results.", "values": {"is_altermagnet": true, "largest_spin_moment_within_a_sphere_μB": 3.55, "wave_type": "d", "mean_splitting_in_the_top_1_eV_of_filled_states_eV": 0.216, "mean_splitting_in_the_bottom_1_eV_of_empty_states_eV": 0.25, "largest_splitting_in_those_filled_states_eV": 1.044, "largest_spin_polarisation_of_a_current_percent": 28, "is_clearly_below_other_sorts_of_order": true, "best_other_order_less_best_altermagnet_meV_per_magnetic_atom": 8.2}, "structure": {"origin_choice": 2, "cell": {"a": 3.845, "c": 22.577}, "sites": [["Mn", "8e", 0, 0.25, 0.2939], ["Zn", "8e", 0, 0.25, 0.126], ["Zn", "8e", 0, 0.25, 0.7903]], "relaxed_in": "r²SCAN", "starting_structure": "a calculated one from the Alexandria database"}, "ground_state": {"method": "r²SCAN", "program": "dft", "energy_above_hull_meV_per_atom": 20, "magnetic_order": "antiferromagnetic"}, "notes_on_the_results": {"notes": ["In the calculated order, spins are parallel out to 2.76 Å, and opposed in all of the Mn–Mn pairs at 3.66 Å and in none at 3.85 Å. The real crystal's pattern can be another.", "It is an altermagnet, of d-wave type. No translation or inversion takes one spin's atoms to the other's, but a fourfold screw rotation does. So the two spins' bands are split, with a sign that changes across two surfaces through Γ. Of the orders that were searched, the best that isn't an altermagnet lies 8.2 meV per Mn higher. An order that alternates from cell to cell is no altermagnet. For each of the 3 distinct ways to double the cell, the one that is most like this order was also run, with no atom moved from this order's own relaxed structure. The lowest of those, which alternates across the (001) planes, lies 15 meV per Mn higher. The energy that is given for the best other order counts the lowest of the doubled cells too.", "The splittings leave out spin–orbit coupling, and are between each band and the same band of the other spin at its k-point. A mean splitting is over a mesh of 1,009 k-points that is skewed to keep off the planes where symmetry allows no splitting. The largest splitting found in the top 1 eV of the filled states is 1.04 eV, between −0.17 and +0.87 eV from the Fermi level, at a point near k = (0.38, 0.02, 0.95). Bands are paired in order of energy, which understates a splitting where they cross. By BoltzTraP2, at 300 K and with one relaxation time for both spins, a current is polarised by up to 28%, one way along [0 1 0] and the other way along [1 0 0]. Here k is in the reciprocal axes of the conventional cell.", "The remaining notes are on the crystal's structure and ground state.", "Another structure of this formula, one built by analogy with a form of MnBe₂, in space group P6_3/mmc, lies 20 meV per atom below the crystal."]}, "run_times": {"this_property": ["r²SCAN single point with band energies (12 atoms, 800 k-points, bands at 504 k-points, spin-polarised): 49 s on 16 vCPUs (AMD EPYC).", "BoltzTraP2, band interpolation and Boltzmann transport for one spin (12 atoms, 11 bands, 206 irreducible k-points): 2 s on 16 vCPUs (AMD EPYC).", "r²SCAN single point, 4 runs (spin-polarised): from 12 s (12 atoms, 392 k-points) to 38 s (24 atoms, 196 k-points) on 16 vCPUs (AMD EPYC), summing to 1.8 min.", "Together these used 43 vCPU-minutes."]}}